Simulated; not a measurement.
{"formula": "PuTc4As2", "space_group": "Cmmm", "property": "relaxed structure and formation energy", "method": {"name": "r²SCAN", "program": "dft", "known_error": "On compounds of Pa to Cm in our tests, with or without rVV10, it missed over 50 measured formation enthalpies by 0.07 to 0.08 eV per atom and 147 volumes by 2.2% on average."}, "notes": ["A learned potential took the relaxation's first steps, and DFT finished it. No distortion of lower symmetry was looked for, except any that an order of spins or orbitals brings, so the crystal may be unstable against one.", "The values with spin–orbit coupling rest on a further run, with no atom moved and the spins started along c. All the others leave it out. With Pa to Cm we haven't tested the coupling's effect on the formation energy against measurement, and it can differ much between functionals and between programs.", "The hull is built from a list of measured and predicted phases of these elements, in the same method. Most of those were relaxed by a learned potential and then loosely by DFT, which in a few left the potential's cell as it was.", "In our tests the cohesive energies of 22 transition metals missed by 0.4 eV per atom on average, and a compound carries its elements' errors in proportion.", "In our tests the cohesive energies of Th to Cm missed by up to 1 eV per atom.", "The density takes Tc's mass number as 98.", "The density takes Pu's mass number as 244.", "A label such as Tc1 counts that element's sites, in the structure's order.", "Our list of phases has no other structure of this formula, so none was compared.", "A partly filled 5f shell has several states in r²SCAN, and a calculation can end in one that is up to 0.1 eV per atom above the lowest, with another gap and another ranking of the magnetic orders. In our tests, r²SCAN's volumes for metals with moments on plutonium ran from 6% too small to 10% too large.", "The moments on plutonium are the spins alone, without the orbital moment, which opposes the spin and is usually as large or larger. The real moments on plutonium, and their order, may be quite different, and in many such metals they vanish. With five 5f electrons plutonium's real moment is about 1 μB at most, and with six it is zero, so a larger spin here doesn't mean a larger real moment.", "r²SCAN can give a metal moments that are too large, or that the real one lacks, and can choose the wrong order."], "caution": "Some of these results are doubtful; see the notes after them.", "structure": {"cell": {"a": 4.119, "b": 14.286, "c": 4.044}, "sites": [["Pu", "2a", 0, 0, 0], ["Tc", "4i", 0, 0.3022, 0], ["Tc", "4j", 0, 0.1894, 0.5], ["As", "4j", 0, 0.4096, 0.5]], "relaxed_in": "r²SCAN", "before_relaxation": {"source": "a calculated one from the Alexandria database", "space_group": "Cmmm", "cell": {"a": 4.098, "b": 14.593, "c": 4.027}, "sites": [["Pu", "2a", 0, 0, 0], ["Tc", "4i", 0, 0.3032, 0], ["Tc", "4j", 0, 0.1886, 0.5], ["As", "4j", 0, 0.411, 0.5]]}}, "values": {"formation_energy_eV_per_atom": -0.518, "energy_above_hull_meV_per_atom": 0, "cohesive_energy_eV_per_atom": 5.38, "band_gap_eV": 0.0, "states_at_fermi_level_per_eV_per_atom": 0.26, "unenhanced_sommerfeld_coefficient_mJ_per_K2_per_mol_of_atoms": 0.62, "density_g_per_cm3": 10.96, "volume_Å3_per_atom": 17.0, "magnetic_order": "antiferromagnetic", "kind_of_order_is_decided_in_this_method": true, "net_moment_μB_per_formula_unit": 0.0, "formation_energy_with_spin_orbit_eV_per_atom": -0.508, "band_gap_with_spin_orbit_eV": 0.0, "states_at_fermi_level_with_spin_orbit_per_eV_per_atom": 0.23, "dimensions_of_bonding": 3, "is_polar": false, "nearest_neighbours_Å": {"Tc–As": 2.5, "Pu–As": 3.16}, "neighbours": {"Pu": "8 As at 3.16 Å and 8 Tc (4 at 3.38 and 4 at 3.50 Å)", "Tc1": "2 As at 2.54 Å, 8 Tc (2 at 2.54, 2 at 2.59 and 4 at 2.89 Å) and 2 Pu at 3.50 Å", "Tc2": "2 As at 2.50 Å, 8 Tc (2 at 2.59, 2 at 2.69 and 4 at 2.89 Å) and 2 Pu at 3.38 Å [1 more As at 3.15 Å]", "As": "4 Tc (2 at 2.50 and 2 at 2.54 Å), 1 As at 2.58 Å and 4 Pu at 3.16 Å"}, "lowest_mixture_of_other_formulas": [{"formula": "Tc", "share_of_atoms": 0.464}, {"formula": "PuAs", "space_group": "Fm-3m", "share_of_atoms": 0.286, "formation_energy_eV_per_atom": -1.414, "structure_is_from": "the Materials Project"}, {"formula": "Tc3As4", "space_group": "C2/m", "share_of_atoms": 0.25, "formation_energy_eV_per_atom": -0.327, "structure_is_from": "our own calculations"}], "energy_above_that_mixture_meV_per_atom": -32}, "notes_on_the_results": {"notes": ["The states at the Fermi level are averaged over about 0.1 eV. Its bands overlap so little that this average may be what gives it most of them, so they and the Sommerfeld coefficient are only rough.", "Through its 8 As, Pu shares faces with 4 Pu, and edges with 4 Pu. That count leaves out Tc.", "The formation energy is relative to distorted δ-Pu (not its usual form, antiferromagnetic in r²SCAN, unlike the real metal), hcp Tc and black As (not its usual form).", "Technetium and plutonium have no stable isotopes, so this crystal is radioactive.", "It has no gap, as the valence and conduction bands overlap, by at least 0.17 eV. DFT can miss strong correlation in the 5f bands of plutonium, so the real states at the Fermi level may be quite different.", "With spin–orbit coupling it has no gap, as the valence and conduction bands overlap by at least 0.13 eV. Without it there is none, as they overlap by at least 0.17 eV. The two overlaps come from different k-points, so a change in them needn't all be the coupling's."]}, "run_times": {"relaxation_and_ground_state": ["The learned potential PET-OMat, first guess at the structure, which DFT may not use (7 atoms): 11 s on 4 vCPUs (AMD EPYC).", "r²SCAN single point, 7 runs (spin-polarised): from 35 s (7 atoms, 72 k-points) to 55 s (14 atoms, 144 k-points, light settings) on 4 vCPUs (Intel Xeon), summing to 5.2 min.", "r²SCAN single point, 3 runs (spin-polarised): from 22 s to 40 s (both of those: 14 atoms, 144 k-points, light settings) on 16 vCPUs (Intel Xeon), summing to 98 s.", "r²SCAN single point (14 atoms, 400 k-points, spin-polarised): 9.6 min on 32 vCPUs (Intel Xeon).", "r²SCAN relaxation (7 atoms, 336 k-points, spin-polarised, 6 steps): 69 s on 16 vCPUs (Intel Xeon).", "r²SCAN single point, with its SCF unconverged (14 atoms, 400 k-points, spin-polarised): 11 min on 16 vCPUs (Intel Xeon).", "r²SCAN single point with band energies, with its SCF unconverged, 2 runs (14 atoms, 400 k-points, bands at 266 k-points, spin-polarised): 7.8 to 10 min each on 16 vCPUs (Intel Xeon).", "r²SCAN single point with band energies, 2 runs (14 atoms, 400 k-points, bands at 266 k-points, spin-polarised): 3.9 to 5.4 min each on 16 vCPUs (Intel Xeon).", "r²SCAN single point with band energies, 3 runs (14 atoms, 400 k-points, spin-polarised): from 7.9 min (bands at 23 k-points) to 9.7 min (bands at 266 k-points) on 32 vCPUs (Intel Xeon), summing to 26 min.", "r²SCAN single point with density of states (14 atoms, 75 k-points, 600-point k-mesh for the density of states, spin-polarised): 4.5 min on 16 vCPUs (Intel Xeon).", "r²SCAN+SOC single point with density of states (14 atoms, 75 k-points, 600-point k-mesh for the density of states): 11 min on 16 vCPUs (Intel Xeon).", "r²SCAN+SOC single point with band energies (14 atoms, 75 k-points, bands at 12 k-points): 5.7 min on 16 vCPUs (Intel Xeon).", "Together these used 36 vCPU-hours."]}}